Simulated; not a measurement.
{"formula": "NaLaNiH6", "space_group": "P3m1", "property": "refractive index and optical absorption", "method": {"name": "r²SCAN by independent particles, moved to HSE06's gap, without excitons, local fields, phonons or spin–orbit coupling", "program": "dft", "known_error": "We have no test on magnets, and in our tests on 54 other crystals with direct gaps over 1.2 eV, it missed the refractive index measured below the gap by 3% on average."}, "notes": ["HSE06 can open a false gap in a magnetic chalcogenide, pnictide or intermetallic compound of V, Cr, Fe, Co or Ni that is really a metal, or make a real gap far too wide: in one of our tests three times the measured one.", "The onsets share the error of HSE06's gap. In our tests on 44 magnetic insulators of 3d metals, HSE06 missed the measured gap, mostly an edge of absorption, by 0.7 eV on average, and was usually too wide.", "The remaining notes are on the crystal's structure and ground state.", "r²SCAN can choose the wrong magnetic order, or give one to a crystal that really has none."], "caution": "Some of these results are doubtful; see the notes after them.", "structure": {"cell": {"a": 4.921, "c": 4.199}, "sites": [["Na", "1a", 0, 0, 0], ["La", "1b", "1/3", "2/3", 0.4925], ["Ni", "1c", "2/3", "1/3", 0.7835], ["H", "3d", 0.4987, 0.5013, 0.9887], ["H", "3d", 0.8234, 0.1766, 0.5515]], "relaxed_in": "r²SCAN", "starting_structure": "a calculated one from the Alexandria database"}, "values": {"refractive_index_at_long_wavelengths": 2.64, "electronic_permittivity": 6.95, "refractive_index_at_589_nm": 3.86, "refractive_index_at_589_nm_by_polarisation": {"across c": 4.3, "along c": 2.86}, "birefringence_at_long_wavelengths": 0.388, "birefringence_at_589_nm": 1.597, "abbe_number": null, "onset_of_direct_absorption_at_1_per_μm_eV": 2.01, "onset_above_band_gap_eV": 0.14, "onset_of_direct_absorption_at_10_per_μm_eV": 2.07, "direct_absorption_at_589_nm_per_μm": 19, "efficiency_of_an_ideal_solar_cell_0.5_μm_thick_by_direct_absorption_percent": 20.7}, "ground_state": {"method": "r²SCAN", "program": "dft", "energy_above_hull_meV_per_atom": 55, "magnetic_order": "antiferromagnetic"}, "notes_on_the_results": {"notes": ["Every transition is moved up by 1.21 eV, which makes the least direct gap 2.01 eV, as in HSE06. The band gap in HSE06 is 1.87 eV, and without phonons nothing is absorbed between the two.", "The transition across r²SCAN's least direct gap is weak: its Kane energy 2|p|²/m is 0.30 eV, as a mean over polarisations (0.44 across c and 0.03 along c). No transition at that point up to 3.0 eV higher has a mean Kane energy of 1 eV. But absorption is strong just above that gap, so the transition across the least direct gap doesn't describe the edge.", "The polarisations' onsets lie close together: their spread, from where one reaches 1 per μm to where all do, is 0.07 eV.", "Up to 9 eV, the mean ε₂, smoothed by 0.1 eV, has peaks of 7.5 at 2.7 eV, 5.6 at 4.3 eV, 7.0 at 6.2 eV and 5.9 at 7.6 eV.", "Light of 589 nm lies above the direct gap, so the index there is the real part of a complex one, which we haven't tested and which can change fast with the wavelength. The mean index doesn't rise from 656 nm to 486, where it is 3.24 and 2.98, so it has no Abbe number.", "Sunlight (AM1.5G) offers 17.7 mA/cm² above the band gap of 1.87 eV, of which a film 500 nm thick on a mirror, with no reflection at its front, absorbs 14.3 by direct transitions. With only the radiative loss of a perfect absorber with that gap, a film's efficiency would be 20.7%. That is as uncertain as the absorption near the edge.", "The shift exceeds the gap that it corrects, so the strength of the absorption near the edge is uncertain. Where that absorption is strong, the index is uncertain too, even at long wavelengths. In a magnet one shift for all transitions is crude, and those within an ion's own shell, which colour many such crystals, are missing. Its magnetic order, with its orbitals, has less symmetry than the given structure, and so adds to any difference between polarisations. Domains, or warmth, would average that part out. r²SCAN misplaces the f levels of La, so the transitions from or to them are unreliable.", "The order of its spins splits polarisations that the given structure makes alike, so the spread of the onsets is unsure, and the birefringence may owe something to that order.", "The remaining notes are on the crystal's structure and ground state.", "A non-collinear magnetic order, of which none was calculated, is likely to be lower.", "In its magnetic order, a distortion strains the crystal by up to 0.4% and shifts atoms by up to 0.03 Å, which is averaged out in the structure that is given.", "Without a U, the gap in r²SCAN of a compound with moments on an open d shell can be several times too narrow."]}, "run_times": {"this_property": ["HSE06 single point with band energies (36 atoms, 36 k-points, bands at 11 k-points, spin-polarised): 4.1 min on 16 vCPUs (Intel Xeon).", "r²SCAN single point with independent-particle optics (36 atoms, 144 k-points, 243 bands, k·p interpolation between the k-points, spin-polarised): 15 min on 16 vCPUs (Intel Xeon).", "r²SCAN single point with independent-particle optics (36 atoms, 144 k-points, 1 k-point for the optics, 112 empty bands, spin-polarised): 2.9 min on 16 vCPUs (Intel Xeon).", "Together these used 5.8 vCPU-hours."]}}